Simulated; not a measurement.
{"formula": "Sc3MgGa2", "space_group": "P4/mmm", "property": "relaxed structure and formation energy", "method": {"name": "r²SCAN", "program": "dft", "known_error": "On alloys and other crystals with few anions or none in our tests, it missed measured formation enthalpies by 0.05 eV per atom and volumes by 1.5% on average. Its competing phases and elements may have used any of our builds. Put on one zero, their energies agreed within 0.13 meV per atom in nine of ten, but about one magnetic run in fifty ended in another state."}, "notes": ["A learned potential took the relaxation's first steps, and DFT finished it. No distortion of lower symmetry was looked for, except any that an order of spins or orbitals brings, so the crystal may be unstable against one.", "The hull is built from a list of measured and predicted phases of these elements, in the same method. Most of those were relaxed by a learned potential and then loosely by DFT, which in a few left the potential's cell as it was.", "In our tests the cohesive energies of 22 transition metals missed by 0.4 eV per atom on average, and a compound carries its elements' errors in proportion.", "The states at the Fermi level are averaged over about 0.1 eV.", "A label such as Sc1 counts that element's sites, in the structure's order.", "The formation energy is relative to hcp Sc (ferromagnetic in r²SCAN, unlike the real metal; the moments lower that metal by about 40 meV per Sc atom), hcp Mg and α-Ga.", "Our list of phases has no other structure of this formula, so none was compared."], "structure": {"cell": {"a": 3.424, "c": 10.213}, "sites": [["Sc", "1a", 0, 0, 0], ["Sc", "2g", 0, 0, 0.3163], ["Mg", "1d", 0.5, 0.5, 0.5], ["Ga", "2h", 0.5, 0.5, 0.1633]], "relaxed_in": "r²SCAN", "before_relaxation": {"source": "a calculated one from the Alexandria database", "space_group": "P4/mmm", "cell": {"a": 3.422, "c": 10.321}, "sites": [["Sc", "1a", 0, 0, 0], ["Sc", "2g", 0, 0, 0.3165], ["Mg", "1d", 0.5, 0.5, 0.5], ["Ga", "2h", 0.5, 0.5, 0.1635]]}}, "values": {"formation_energy_eV_per_atom": -0.452, "energy_above_hull_meV_per_atom": 84, "cohesive_energy_eV_per_atom": 3.7, "band_gap_eV": 0.0, "states_at_fermi_level_per_eV_per_atom": 0.56, "unenhanced_sommerfeld_coefficient_mJ_per_K2_per_mol_of_atoms": 1.31, "density_g_per_cm3": 4.14, "volume_Å3_per_atom": 19.96, "magnetic_order": "none", "dimensions_of_bonding": 3, "is_polar": false, "nearest_neighbours_Å": {"Sc–Ga": 2.88, "Sc–Mg": 3.06}, "neighbours": {"Sc1": "8 Ga at 2.94 Å and 6 Sc (2 at 3.23 and 4 at 3.42 Å)", "Sc2": "4 Ga at 2.88 Å, 4 Mg at 3.06 Å and 5 Sc (1 at 3.23 and 4 at 3.42 Å)", "Mg": "8 Sc at 3.06 Å, 4 Mg at 3.42 Å and 2 Ga at 3.44 Å", "Ga": "8 Sc (4 at 2.88 and 4 at 2.94 Å), 5 Ga (1 at 3.34 and 4 at 3.42 Å) and 1 Mg at 3.44 Å"}, "lowest_mixture_of_other_formulas": [{"formula": "Sc3Ga2", "space_group": "I4/mcm", "share_of_atoms": 0.833, "formation_energy_eV_per_atom": -0.643, "structure_is_from": "the Materials Project"}, {"formula": "Mg", "share_of_atoms": 0.167}], "energy_above_that_mixture_meV_per_atom": 84}, "notes_on_the_results": {"notes": ["Weak moments appear on a coarse mesh of k-points, but the finest leaves only a net 0.06 μB in its cell of 6 atoms, which counts as a trace."]}, "run_times": {"relaxation_and_ground_state": ["The learned potential PET-MAD, first guess at the structure, which DFT may not use (6 atoms): 11 s on 4 vCPUs (AMD EPYC).", "r²SCAN single point, 12 runs: from 7 s (6 atoms, 256 k-points, light settings) to 38 s (6 atoms, 726 k-points, spin-polarised) on 4 vCPUs (Intel Xeon), summing to 3.9 min.", "r²SCAN relaxation (6 atoms, 324 k-points, spin-polarised, 5 steps): 11 s on 16 vCPUs (AMD EPYC).", "r²SCAN single point with band energies (6 atoms, 384 k-points, bands at 196 k-points): 11 s on 4 vCPUs (Intel Xeon).", "Together these used 20 vCPU-minutes."]}}